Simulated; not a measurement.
{"formula": "CuRhO2", "space_group": "R-3m", "property": "point defect", "of": {"defect": "S on O's site"}, "method": {"name": "HSE06 supercell at one k-point, with the atoms held where r²SCAN left them after a search in PBEsol, and corrected for its size", "program": "VASP 6.6.1, with our DFT code for the band gap and the permittivities, and pydefect 0.10.1 for the correction"}, "notes": ["Charges from +2 to −2 were calculated, in a supercell of 72 atoms whose images lie 9.6 Å apart. There, at one mean-value k-point, away from Γ, VASP relaxed 15 defect structures with PBEsol, and then, with r²SCAN, the best at each charge that the defect held. A relaxation stops, often at its first step in the second functional, once it is predicted to gain under 4 meV more in the first or 8 meV in the second, and that gain is counted. One that runs out of steps may have up to 50 meV left. The size correction (after Kumagai and Oba) uses a static permittivity of 9.2 to 12.3 by axis.", "VASP then ran HSE06 on one of the defect's structures and on the perfect cell, with the atoms held. Those are the states that were stable in r²SCAN or might become so, and the hybrid hasn't tested any other charge. The valence-band top is the perfect cell's highest level, moved by r²SCAN's step from its k-point to the true top, and the gap of 2.3 eV is HSE06's by our DFT code.", "An electron that might trap itself beside it wasn't sought. Only the nearest neighbours are listed, so longer bonds may be left out.", "The remaining notes are on the crystal's structure and ground state.", "r²SCAN puts Cu's and Ag's filled d levels too high, so such a compound's gap is typically 0.8 to 1.5 eV too narrow, and can close."], "values": {"host_band_gap_eV": 2.25, "stable_charges": [0], "transition_levels": []}, "structure": {"cell": {"a": 3.085, "c": 17.024}, "sites": [["Cu", "3a", 0, 0, 0], ["Rh", "3b", 0, 0, 0.5], ["O", "6c", 0, 0, 0.1072]], "relaxed_in": "r²SCAN", "starting_structure": "a measured one from the Crystallography Open Database"}, "ground_state": {"method": "r²SCAN", "program": "our DFT code", "energy_above_hull_meV_per_atom": 0, "magnetic_order": "none"}, "notes_on_the_results": {"notes": ["The defect is neutral at every Fermi level, with no level found in the gap. No positive state was found to be stable in the gap. No negative state was found to be stable in the gap.", "Counting from the valence-band top, the study from r²SCAN's energies, in the same gap, has no level in the gap.", "At a charge of 0, it has 1 Cu at 1.99 Å and 3 Rh at 2.17 Å, where O had 1 Cu at 1.83 Å and 3 Rh at 2.05 Å."], "on_the_method": {"known_error": "This sort of defect wasn't checked systematically, but donors' levels deeper than 0.1 eV were 0.3 eV from measured ones on average, and anion vacancies' 0.5 eV."}}, "run_times": {"this_property": ["Our DFT code, r²SCAN single point (4 atoms, 256 k-points): 4 s on 4 vCPUs (AMD EPYC).", "Our DFT code, HSE06 single point with band energies (4 atoms, 432 k-points, bands at 4 k-points): 44 s on 16 vCPUs (AMD EPYC).", "Our DFT code, r²SCAN single point with band energies (4 atoms, 400 k-points, bands at 4 k-points): 6 s on 4 vCPUs (AMD EPYC).", "Our DFT code, r²SCAN DFPT Γ-point phonons, permittivity and Born charges with their ground state (4 atoms, 500 k-points, further k-points of its own for the field's response): 29 s on 4 vCPUs (Intel Xeon Platinum 8488C).", "pydefect, finite-size charge corrections, 12 runs: 2 to 3 s each on 4 vCPUs (AMD EPYC), summing to 27 s.", "Its runs, timed or not, include those on the perfect crystal, and the semilocal search for the defect's structures."]}}